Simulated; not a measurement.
{"step": "cyclo[C(CO)CHCHCHCH]* + O* → cyclo[C(CO)CCHCHCH]* + OH*", "face": "Pt(111)", "about": "Part of a network of reactions for the thermal atomic layer deposition of Pt on itself. The slab was cut from the crystal at rev-vdW-DF2's lattice (a = 3.954 Å), and is 6.8 Å thick, with its lowest 50% of atoms held. In rev-vdW-DF2's tests of this slab with Cl, CO and an adatom, a finer k-mesh than the energies' moved an energy of adsorption by up to 0.02 eV (1.5%), a wider cell (where the site was the same) by 0.03 eV (1.7%), and more held layers by 0.04 eV (2.7%), where the percentages are of those energies' mean size.", "method": "Plane-wave PAW DFT in our DFT code. rev-vdW-DF2 made the structures and vibrations, from starts that learned potentials proposed, and r²SCAN+rVV10, optB88-vdW and RPBE are single points on those structures. optB88-vdW is close kin to rev-vdW-DF2, so their agreement shows little, and RPBE has no dispersion, so it binds large fragments too weakly. A star marks what is adsorbed. Each fragment is alone in its cell on a clean face, where a film that grows is crowded and rough. Energies are electronic, with no zero-point energy unless they say so. The slab is Pt76, with its lowest 38 atoms held, in a cell of 1.29 nm² by 22.5 Å, with a dipole correction. Its k-mesh is 2×2 shifted for structures and 3×3 shifted for energies, which are extrapolated from a Gaussian smearing of 0.2 eV. Each energy had a search for lower electronic states. rev-vdW-DF2's also tested for a magnet, and the other methods have spin only where it found one. Wavenumbers are with the slab held still, so by the reduced mass the stretch of a bond to one of its atoms is too low, by up to about half where that atom is much the lighter. Reactants and products are each at their lowest found, and apart, from runs that aren't among those timed here. Atoms count as bonded within 1.22 times the sum of their covalent radii plus 0.1 Å, and hollows of different stacking aren't told apart.", "search": "The learned potential PET-MAD began 18 scans and 40 guesses with the bonds half made, and refined the lowest, which it also tried at 24 other places. Another learned potential climbed from 32 copies of the lowest tops. DFT tried 2 of the lowest paths, and a lower one may exist. Moves between sites and conformers are taken to be faster than the step. One calculator jumped between all these structures, which is the likely cause of any warning on its trajectory's energy.", "known_errors": ["Against 15 barriers of small molecules on Ru, Rh, Ir and NiAl, derived from measurements (three are those of functionals that match molecular beams, one of them RPBE), the mean absolute error was 0.41 eV (46% of the mean size) in rev-vdW-DF2, 0.50 (55%) in r²SCAN+rVV10, 0.35 (39%) in optB88-vdW and 0.16 (18%) in RPBE. On average rev-vdW-DF2 put the 7 from the gas 0.56 eV (77%) too low, the 5 splittings on the surface 0.29 eV (31%) too low and the 3 recombinations 0.28 eV (22%) too high. In rev-vdW-DF2, 29 differences between them of over 0.2 eV (0.87 on average) were 58% off, and 86% had the right sign. So rev-vdW-DF2 missed our pass mark (0.2 eV and 25%, with differences under 50% off and 85% right in sign). RPBE met it. Trends between faces are barely tested. No measured case had a halogen, a precursor or a large ligand, or was on Mo or a silicide.", "A random 162 steps were searched again on PET-MAD alone, about three times as hard and from another seed. In rev-vdW-DF2 its top was over 0.1 eV lower (about 14% of a typical barrier) in 24, and that much higher in 11. Only 10 of the lower ones were converged saddles that lead to the products, and those were at most 0.5 eV lower.", "As a test of the program alone, VASP made r²SCAN+rVV10 single points on the same structures for 1099 steps of smaller fragments without spin. Its barriers differed from our DFT code's by a mean 0.004 eV (0.6% of their mean size), and by at most 0.03."], "outcome": "The top is a saddle that was converged on DFT's forces, with a negative curvature along its mode. DFT relaxations from its two sides gave the structures before and after it. Those could stop at 0.05 eV/Å, so either may be a shelf and no true minimum.", "top_above_the_reactants_eV": {"rev-vdW-DF2": 1.49, "r²SCAN+rVV10": 1.63, "optB88-vdW": 1.51, "RPBE": 1.47, "range": "0.16 eV, 10% of their mean size (0.14 eV without RPBE)"}, "reaction_energy_eV": {"rev-vdW-DF2": 0.68, "r²SCAN+rVV10": 0.73, "optB88-vdW": 0.62, "RPBE": 0.43, "range": "0.30 eV, 49% of their mean size (0.11 eV without RPBE)", "signs": "agree"}, "rates": {"about": "By transition-state theory, at kT/h over the highest in free energy of the top and the two sides, with no tunnelling, diffusion or count of equivalent paths. Where two fragments meet, a constant is per site, and is to be multiplied by both coverages. The adsorbate's atoms vibrate harmonically on a rigid slab, with imaginary modes and those under 50 cm⁻¹ raised to that, which understates the entropy of what is loosely bound.", "°C": [200, 300, 400], "forward": {"rev-vdW-DF2_zero_point_change_to_the_top_eV": -0.14, "rev-vdW-DF2_prefactor_over_the_top_at_300_°C_per_s": "2.2e+13", "log10_rate_constant_per_s": {"rev-vdW-DF2": [-1.1, 1.5, 3.3], "r²SCAN+rVV10": [-2.6, 0.3, 2.3], "optB88-vdW": [-1.3, 1.4, 3.2], "RPBE": [-0.9, 1.7, 3.5], "range": [1.7, 1.4, 1.2], "range_without_RPBE": [1.5, 1.2, 1.0]}}, "backward": {"rev-vdW-DF2_zero_point_change_to_the_top_eV": -0.13, "rev-vdW-DF2_prefactor_over_the_top_at_300_°C_per_s": "2.5e+12", "log10_rate_constant_per_s": {"rev-vdW-DF2": [5.1, 6.3, 7.2], "r²SCAN+rVV10": [4.2, 5.6, 6.6], "optB88-vdW": [4.3, 5.7, 6.7], "RPBE": [2.7, 4.4, 5.6], "range": [2.4, 1.9, 1.6], "range_without_RPBE": [0.9, 0.7, 0.6]}}}, "in_rev-vdW-DF2": {"apart": {"cyclo[C(CO)CHCHCHCH]*": "C to 1 Pt (×6)", "O*": "O to 3 Pt", "OH*": "O to 2 Pt", "cyclo[C(CO)CCHCHCH]*": "C to 1 Pt (×3); C to 3 Pt"}, "along_the_path": {"before": {"eV_against_the_top_on_the_structures_mesh": -0.99, "parting_C4–H5_Å": 1.1, "forming_H5–O12_Å": 3.06, "bonded": "C to 1 Pt (×6); O to 3 Pt"}, "top": {"eV_against_the_top_on_the_structures_mesh": 0.0, "parting_C4–H5_Å": 1.47, "forming_H5–O12_Å": 1.18, "bonded": "C to 1 Pt (×6); O to 2 Pt"}, "after": {"eV_against_the_top_on_the_structures_mesh": -0.13, "parting_C4–H5_Å": 2.16, "forming_H5–O12_Å": 0.99, "bonded": "C to 1 Pt (×6); O to 2 Pt"}}, "at_the_top": {"bonds_to_the_slab_Å": {"C2–Pt(s)": [1.99], "C3–Pt(s)": [2.41], "C4–Pt(s)": [2.08], "C6–Pt(s)": [2.27], "C8–Pt(s)": [2.23], "C10–Pt(s)": [2.16], "O12–Pt(s)": [2.07, 2.09]}, "own_bonds_Å": {"O1–C2": 1.2, "C2–C3": 1.5, "C3–C4": 1.46, "C4–C6": 1.48, "C6–C8": 1.44, "C3–C10": 1.45, "C8–C10": 1.49, "H5–O12": 1.18}, "bader_charge_e": -0.56, "bader_charges_e": {"O1": -1.03, "C2": 0.97, "C3": -0.06, "C4": -0.21, "C6": -0.06, "C8": -0.05, "C10": -0.04, "O12": -0.82}, "work_function_eV": {"clean": 5.95, "with_it": 5.52}, "d_band_centre_of_the_bonded_atoms_when_clean_eV": -2.18, "largest_move_of_a_slab_atom_Å": 0.24, "wavenumbers_cm-1": "1192i 61 128 137 199 258 306 317 340 366 422 456 495 573 578 631 691 770 806 837 877 886 945 1014 1039 1118 1161 1248 1278 1288 1309 1348 1742 3081 3086 3100", "structure_Å": "O1 0.00 0.00 3.02; C2 0.56 -0.47 2.08; C3 1.51 -1.62 2.04; C4 2.95 -1.40 1.89; H5 3.54 -0.05 1.89; C6 3.55 -2.73 2.14; H7 4.58 -2.86 2.49; C8 2.52 -3.72 2.28; H9 2.64 -4.68 2.79; C10 1.21 -3.03 2.20; H11 0.33 -3.41 2.73; O12 3.97 1.01 1.57; Pt(s) 0.42 0.09 0.17; Pt(s) 0.74 -2.83 0.10; Pt(s) 3.04 -1.16 -0.17; Pt(s) 3.35 -3.92 0.22; Pt(s) 2.73 1.78 0.08; Pt(s) 5.35 0.64 0.07"}}, "run_times": ["a search for a fragment's poses with the learned potential PET-MAD (87 atoms): 636 s on 16 vCPUs (AMD EPYC).", "a search for a step's saddles with the learned potential PET-MAD (88 atoms): 1,436 s on 16 vCPUs (AMD EPYC).", "rev-vdW-DF2 search for a saddle and its ends in our DFT code, with the learned potential PET-MAD choosing the steps (88 atoms): 1,765 s on 16 vCPUs (Intel Xeon).", "rev-vdW-DF2 relaxation of a slab in our DFT code (76 atoms): 85 s on 16 vCPUs (Intel Xeon).", "rev-vdW-DF2 single point on a slab in our DFT code, with a search for lower electronic states, 3 runs (76 to 88 atoms): 46 to 647 s each on 16 vCPUs (AMD EPYC, Intel Xeon).", "r²SCAN+rVV10 single point on a slab in our DFT code, with a search for lower electronic states, 2 runs (76 to 88 atoms): 208 to 483 s each on 16 vCPUs (AMD EPYC, Intel Xeon).", "optB88-vdW single point on a slab in our DFT code, with a search for lower electronic states, 2 runs (76 to 88 atoms): 71 to 96 s each on 16 vCPUs (AMD EPYC).", "RPBE single point on a slab in our DFT code, with a search for lower electronic states, 2 runs (76 to 88 atoms): 78 to 87 s each on 16 vCPUs (AMD EPYC, Intel Xeon).", "searches for saddles and their ends with a learned potential, and not DFT (88 atoms): 17 s on one shared H100.", "rev-vdW-DF2 force constants of an adsorbate by finite differences in our DFT code, 2 runs (88 atoms): 857 to 2,483 s each on 16 vCPUs (AMD EPYC, Intel Xeon)."]}